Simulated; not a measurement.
{"formula": "KNaCuBr4", "space_group": "P-1", "property": "refractive index and optical absorption", "method": {"name": "r²SCAN+rVV10 by independent particles, moved to HSE06's gap, without excitons, local fields, phonons or spin–orbit coupling", "program": "dft", "known_error": "We have no test on magnets, and in our tests on 54 other crystals with direct gaps over 1.2 eV, it missed the refractive index measured below the gap by 3% on average."}, "notes": ["The onsets share the error of HSE06's gap. In our tests on 44 magnetic insulators of 3d metals, HSE06 missed the measured gap, mostly an edge of absorption, by 0.7 eV on average, and was usually too wide.", "The remaining notes are on the crystal's structure and ground state.", "Without a U, the gap in r²SCAN+rVV10 of a compound with moments on an open d shell can be several times too narrow.", "r²SCAN+rVV10 can choose the wrong magnetic order, or give one to a crystal that really has none."], "caution": "Some of these results are doubtful; see the notes after them.", "structure": {"cell": {"a": 6.766, "b": 7.075, "c": 8.731, "alpha": 107.17, "beta": 90.04, "gamma": 91.7}, "sites": [["K", "2i", 0.2486, 0.2436, 0.4392], ["Na", "2i", 0.2257, 0.2443, 0.9331], ["Cu", "2i", 0.2579, 0.7223, 0.821], ["Br", "2i", 0.0057, 0.5124, 0.2337], ["Br", "2i", 0.2437, 0.9364, 0.0897], ["Br", "2i", 0.2537, 0.9124, 0.6302], ["Br", "2i", 0.4953, 0.5132, 0.2292]], "relaxed_in": "r²SCAN+rVV10", "starting_structure": "a calculated one from the Alexandria database"}, "values": {"refractive_index_at_long_wavelengths": 2.05, "electronic_permittivity": 4.21, "refractive_index_at_589_nm": 2.27, "refractive_index_at_589_nm_by_polarisation": {"at 25° from c": 1.75, "at 42° from b": 1.89, "nearly perpendicular to the bc plane": 2.97}, "birefringence_at_long_wavelengths": 0.576, "birefringence_at_589_nm": 1.223, "abbe_number": null, "onset_of_direct_absorption_at_1_per_μm_eV": 1.86, "onset_above_band_gap_eV": 0.04, "onset_of_direct_absorption_at_10_per_μm_eV": 1.95, "direct_absorption_at_589_nm_per_μm": 12, "efficiency_of_an_ideal_solar_cell_0.5_μm_thick_by_direct_absorption_percent": 24.9}, "ground_state": {"method": "r²SCAN+rVV10", "program": "dft", "energy_above_hull_meV_per_atom": 57, "magnetic_order": "antiferromagnetic"}, "notes_on_the_results": {"notes": ["Every transition is moved up by 1.45 eV, which makes the least direct gap 1.86 eV, as in HSE06. The band gap in HSE06 is 1.81 eV, and without phonons nothing is absorbed between the two.", "The transition across r²SCAN+rVV10's least direct gap is forbidden or nearly so: its Kane energy 2|p|²/m is under 0.01 eV. No transition at that point up to 3.0 eV higher has a mean Kane energy of 1 eV. But absorption is strong just above that gap, so the transition across the least direct gap doesn't describe the edge.", "The polarisations' onsets lie close together: their spread, from where one reaches 1 per μm to where all do, is 0.03 eV.", "Up to 9 eV, the mean ε₂, smoothed by 0.1 eV, has 6 peaks, of which the lowest in energy and the most prominent are 7.4 at 2.5 eV, 1.8 at 3.1 eV, 0.66 at 4.8 eV and 1.8 at 7.6 eV.", "Light of 589 nm lies above the direct gap, so the index there is the real part of a complex one, which we haven't tested and which can change fast with the wavelength. The mean index doesn't rise from 656 nm to 486, where it is 2.86 and 1.77, so it has no Abbe number.", "Sunlight (AM1.5G) offers 19.3 mA/cm² above the band gap of 1.81 eV, of which a film 500 nm thick on a mirror, with no reflection at its front, absorbs 17.9. With only the radiative loss of a perfect absorber with that gap, a film's efficiency would be 24.9%. That is as uncertain as the absorption near the edge.", "The shift exceeds the gap that it corrects, so the strength of the absorption near the edge is uncertain. Where that absorption is strong, the index is uncertain too, even at long wavelengths. In a magnet one shift for all transitions is crude, and those within an ion's own shell, which colour many such crystals, are missing.", "The remaining notes are on the crystal's structure and ground state.", "The crystal's relaxation began in space group P2_1/m with 14 atoms in the primitive cell, and didn't keep that symmetry."]}, "run_times": {"this_property": ["HSE06 single point with band energies (28 atoms, 12 k-points, bands at 10 k-points, spin-polarised): 2.0 min on 32 vCPUs (Intel Xeon).", "r²SCAN+rVV10 single point with independent-particle optics (28 atoms, 64 k-points, 271 bands, k·p interpolation between the k-points, spin-polarised): 4.9 min on 16 vCPUs (Intel Xeon).", "r²SCAN+rVV10 single point with independent-particle optics (28 atoms, 64 k-points, 1 k-point for the optics, 36 empty bands, spin-polarised): 5.6 min on 16 vCPUs (Intel Xeon).", "Together these used 3.8 vCPU-hours."]}}